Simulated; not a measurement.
{"formula": "KAgVBr6", "space_group": "C2", "property": "magnetic ground state among collinear orders", "method": {"name": "r²SCAN+U+rVV10 (U = 1 eV on V)", "program": "dft", "known_error": "On oxides and halides with a U in our tests, it told rightly whether a magnet has a net moment or is an antiferromagnet in 158 of 184, missed measured ordered moments by 0.3 μB on average, and gave an order to 10 of 11 that really have none. Its competing phases and elements may have used any of our builds. Put on one zero, their energies agreed within 0.13 meV per atom in nine of ten, but about one magnetic run in fifty ended in another state."}, "notes": ["The moments are spins alone, and a site's is that within a sphere whose radius is about 0.4 of its atom's shortest bond.", "A label such as Br3 counts that element's sites, in the structure's order.", "In our tests on five chlorides and bromides, the gap in r²SCAN with a U was up to 1.5 eV too narrow.", "With a U, an order of the d orbitals can distort a crystal far more than it really does."], "caution": "Some of these results are doubtful; see the notes after them.", "values": {"magnetic_order": "antiferromagnetic", "kind_of_order_is_decided_in_this_method": true, "net_moment_μB_per_formula_unit": 0.0, "site_moments_μB": {"Ag": [0.3, -0.3], "V": [1.81, -1.81], "Br3": [0.12, -0.12], "Br2": [0.05, -0.05], "Br1": [0.14, -0.14]}, "list_of_orders": [{"order": "the ground state's order (spins opposed in none of the V–V pairs at 6.76 Å and all at 6.83 Å)", "energy_meV_per_magnetic_atom": -1.2}, {"order": "spins opposed in none of the V–V pairs at 6.76 Å and half at 6.83 Å", "energy_meV_per_magnetic_atom": -0.6}, {"order": "parallel spins on V with Ag opposed", "energy_meV_per_magnetic_atom": 0}, {"order": "spins opposed in all of the V–V pairs at 6.76 Å and none at 6.83 Å", "energy_meV_per_magnetic_atom": 3.7}]}, "structure": {"cell": {"a": 7.211, "b": 11.444, "c": 6.83, "beta": 94.4}, "sites": [["K", "2a", 0, 0, 0], ["Ag", "2b", 0, 0.6862, 0.5], ["V", "2b", 0, 0.3401, 0.5], ["Br", "4c", 0.1214, 0.5128, 0.7244], ["Br", "4c", 0.16, 0.2073, 0.7389], ["Br", "4c", 0.2057, 0.8415, 0.6955]], "relaxed_in": "r²SCAN+U+rVV10 (U = 1 eV on V)", "starting_structure": "a calculated one from the Alexandria database"}, "ground_state": {"method": "r²SCAN+U+rVV10", "program": "dft", "energy_above_hull_meV_per_atom": 56}, "notes_on_the_results": {"notes": ["By their coarse meshes of k-points, the list's energies can be several meV off.", "The crystal's relaxation began in space group P312 with 9 atoms in the primitive cell, and didn't keep that symmetry.", "Spins are parallel out to 6.76 Å, and opposed in all of the V–V pairs at 6.83 Å and in none at 7.21 Å. The spins form alternating (001) layers, 6.8 Å apart.", "This is the lowest state found from 13 collinear starts. The list's distances and energies, per V, are from rougher runs with fewer k-points, on the structure relaxed from parallel spins. With the full k-points, and relaxed only where that promised a gain, this state lies 1.2 meV per V below the state whose large V spins are parallel. Relaxing this order promised next to no gain, so its structure is the one to which the parallel start relaxed. The list leaves out further states, from +4.1 up.", "The electrons with a U may settle in several states, and this is the lowest that a search found in this cell. The orbitals with a U have less symmetry than the starting structure, and the atoms were free to follow. A run that starts from free atoms' orbitals, with high parallel spins, ends instead in a metal. That lies 4 meV per atom above the lowest state that a search of the orbitals finds, with both on a starting guess that a learned potential had relaxed and DFT hadn't."]}}